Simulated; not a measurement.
{"formula": "Sc10Ga3Te3", "space_group": "P-62m", "property": "Bader charges", "method": {"name": "r²SCAN, with Bader's analysis of the density", "program": "our DFT code", "known_error": "In our tests on over 100 crystals, our DFT code's and VASP's mean charges of an element differed by 0.01 e in the median, and by about 0.3 e at most, in perchlorates, where our DFT code's match a calculation with all the electrons."}, "notes": ["Sites are numbered by element in the order of the structure's list, and are given only where an element's atoms differ by 0.05 e or more.", "A Bader charge is not an oxidation state: in a salt it's usually smaller, and in an alloy it also counts how the atoms share the space.", "Our own script averages the atoms' charges, and gives any maximum of the density on a bond between two like atoms of a non-metal or metalloid to those atoms.", "Electrons between the atoms, as in an electride, count as an atom's unless the density has a maximum there.", "The values leave out spin–orbit coupling."], "caution": "The crystal's structure or ground state is in some doubt; see the notes after the results.", "values": {"mean_charges_e": {"Sc": 1.24, "Ga": -2.29, "Te": -1.86}, "charges_of_unlike_sites_e": {"Sc1": 1.3, "Sc2": 1.13, "Sc3": 1.29}, "mean_basin_volumes_Å3": {"Sc": 14.3, "Ga": 32.9, "Te": 35.0}}, "structure": {"cell": {"a": 8.238, "c": 5.899}, "sites": [["Sc", "3f", 0.2395, 0, 0], ["Sc", "3g", 0.7592, 0, 0.5], ["Sc", "4h", "1/3", "2/3", 0.2405], ["Ga", "3f", 0.6126, 0, 0], ["Te", "3g", 0.393, 0, 0.5]], "relaxed_in": "r²SCAN", "starting_structure": "a calculated one from the Alexandria database"}, "ground_state": {"method": "r²SCAN", "program": "our DFT code", "energy_above_hull_meV_per_atom": 25, "magnetic_order": "antiferromagnetic"}, "notes_on_the_results": {"notes": ["The remaining notes are on the crystal's structure and ground state.", "DFT often gives a metal weak moments that the real one lacks, so this one's may not be real."]}, "run_times": {"this_property": ["Our DFT code, r²SCAN single point with Bader charges (16 atoms, 324 k-points, spin-polarised): 88 s on 16 vCPUs (AMD EPYC)."]}}